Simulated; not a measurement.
{"reaction": "[Ni(H₂O)₆]²⁺ + C₃H₂O₄²⁻ ⇌ [Ni(C₃H₂O₄)(H₂O)₄] + 2 H₂O", "what": "Binding of C₃H₂O₄²⁻, to give Ni(II) with 1 × malonate, at a net charge of 0", "ligand": {"name": "malonate", "as_a_neutral_molecule": "C₃H₄O₄", "SMILES_without_its_movable_protons,_and_with_its_donors_numbered": "[O-:1]C(=[O:2])CC([O-:3])=[O:4]"}, "about": "An equilibrium in water at 25 °C and infinite dilution, of the sort that decides what wet etches, cleans and polishes dissolve and keep in solution. A complex here has one central atom, and is given in its lowest form found, with whatever number of bound waters that has. Ions and ligands are crossed to fill series, so many of these species would really precipitate, polymerise or react further, or form too slowly to be seen, and none of that is considered.", "series": ["Binding of C₃H₂O₄²⁻, to give M(II) with 1 × malonate, at a net charge of 0", "Binding of L, with a charge of −2, to give Ni(II) with 1 × L, at a net charge of 0", "Binding of C₃H₂O₄²⁻, to give Ni(II) with n × malonate, at a net charge of +2 − 2n"], "method": {"solvent": "There are two models of the water, both inside a continuum. The fuller one gives each solute 12 explicit outer waters, beyond any that are bound to its centre. The other has no outer waters. The continuum has no hydrogen bonds, and hydrates small or highly charged ions too weakly, so without outer waters a reaction that neutralises charge is often too favourable by many powers of ten.", "structures": "The learned potential OrbMol-v2, with a cheap continuum and corrections from DFT, searched the number of bound waters, the donors, the protons' places, the shape and the conformation. The lowest forms were then relaxed in B3LYP-D4 by PySCF, in C-PCM water with SMD's radii, with def2-SVP on H to F, def2-TZVP on heavier atoms (less the main groups' f functions), and diffuse functions on N, chalcogens and halogens. They were ranked by their free energy in ωB97M-V, the main method, less 8 kJ/mol for each bound water, which is our estimate of its gain from outer waters. The lowest was given outer waters, as were any close second and any likely form with one or two more bound waters, which may last only among outer ones. The lowest of those was then taken, by that method and the potential's vibrations, or by DFT's own where those were in doubt. It's used in every method. The model with no outer waters uses the form from which that cluster was begun, which needn't be its own lowest. Except under its clusters, a species is described below as it is with no outer waters.", "outer_waters": "The learned potential searched about 250 arrangements of the outer waters on that form, and B3LYP-D4 relaxed the whole of the likeliest cluster in which the solute keeps its protons and ligands. Its vibrations are from one-sided differences of DFT's forces, less the potential's estimate of their anharmonic error. A solute X has the chemical potential of X(H₂O)₁₂, less that of (H₂O)₁₂ at a twelfth of the liquid's concentration. One minimum so stands for the liquid's many arrangements. Bound waters may come off as it relaxes, which leaves more than 12 outer ones, and those further ones are subtracted at water's own chemical potential. The solute's conformation isn't searched again among the waters, so it may keep an inner hydrogen bond that they would really open. A free ligand, or an ion with only water's ligands, usually has the mean of two or three independent searches. Any CCSD(T) value with outer waters is ωB97M-V's, plus what CCSD(T) changes in the reaction without them, in which each proton is for this counted as H₃O⁺ less H₂O. There is none if a species has another form among the waters.", "free_energies": "All methods share the terms for nuclear motion: a rigid rotor with B3LYP-D4's unscaled harmonic vibrations, from differences of its forces, with Grimme's free-rotor entropy for modes under about 100 cm⁻¹. Small imaginary wavenumbers, which waters' nearly free turns often give, count as real. The terms include the spin's multiplicity and the symmetry number, which for a complex and its clusters is that of its donors on the nearest ideal polyhedron, halved if it's chiral and its ligand isn't. A linear complex has the whole molecule's, if that is larger. Other forms, conformers and orbital degeneracy aren't counted. Solutes are at 1 mol/L, and water is the pure liquid.", "energies": "Final energies are single points by PySCF, in the def2-TZVPD basis with density fitting, in SMD's continuum of water at 25 °C, with SMD18's radii for Br and I and at least 2 Å for each metal. Elements past Kr have def2's scalar-relativistic core potentials, and there is no other relativity, no spin–orbit coupling and no counterpoise correction. The second continuum is C-PCM, with 1.2 times the van der Waals radii (1.32 Å for H, and at least 2.4 Å for metals) and no surface tensions. The values in a vacuum are on the same structures. There most ions with two or more negative charges don't bind their last electrons, which only the basis holds in. Open shells are unrestricted. Several fillings of the centre's open shell were tried where its levels lie close. ", "water": "With outer waters, a water molecule's chemical potential is the step from (H₂O)₁₂ to (H₂O)₁₃, by the means of about 16 searches of each. Without them, it's that of one molecule in the continuum, at 55.34 mol/L.", "properties": "Charges, spins and Wiberg's bond orders are of ωB97M-V's orbitals in SMD, in intrinsic atomic orbitals that are built on the free atoms' Hartree–Fock orbitals. The frontier levels are that calculation's too, where the lowest empty one is often a diffuse state, and the dipole is about the centre of mass.", "tests": "Of 464 species that were searched again with twice the starts, 13 came out over 14 kJ/mol lower with outer waters, which is 2.5 powers of ten in a constant, and 13 as much higher. The largest fall was 25 kJ/mol. Of 925 searches of outer waters on ions that had several, 1 ended over 25 kJ/mol above their middle one, or the lower of two. Such a stray is left out, but wouldn't be noticed in a complex with a ligand, which nearly always has only one. In 189 reactions with no outer waters, ωB97M-V/def2-QZVPPD was 2.9 kJ/mol from the main method on average (4.2% of their free energies' mean size). In 189 reactions with no outer waters, ωB97M-V by Psi4 was 0.9 kJ/mol from the main method on average (1.3% of their free energies' mean size).", "runs": "The runs below include those on rival forms, whose warnings needn't apply to the forms that are used."}, "results": [{"model": "with 12 outer waters", "equation": "[Ni(H₂O)₆]²⁺ + C₃H₂O₄²⁻ ⇌ [Ni(C₃H₂O₄)(H₂O)₄] + 2 H₂O", "known_error": "Against 553 binding constants that were measured, or follow from measured constants, ωB97M-V's values with 12 outer waters were 2.5 powers of ten off on average (50% of their mean size), with a mean error of +1.8. The other methods' average misses were: PBE0-D3(BJ) 3.3, r²SCAN-D4 2.9, CCSD(T) 2.5 (on 131). Between like-charged cases that differ only in the ion or the ligand, the 2741 changes were off by 67% of their measured mean size, and 92% of the 1754 of a power of ten or more had the right sign. Within one oxidation state, the 2708 changes were off by 67% of their measured mean size, and 92% of the 1736 of a power of ten or more had the right sign. The check of ωB97M-V, whose marks were 2 powers of ten, 50% and 85%, was missed. For the 172 with a ligand that we class, like this one, as binding by two donors, the mean error was +2.3, with a standard deviation of 1.8. For the 77 with this case's charges, the mean error was +2.1, with a standard deviation of 2.1. For the 43 with this ion, the mean error was +3.4, with a standard deviation of 2.5. For the 6 with this ligand, the mean error was +1.2, with a standard deviation of 2.1.", "scatter": "Independent searches of one solute's outer waters scatter by about 6 kJ/mol, which here is a standard deviation of about 1.3 in the value.", "log₁₀ K of binding": {"ωB97M-V": 6.4, "PBE0-D3(BJ)": 7.7, "r²SCAN-D4": 7.4}, "agreement": "The 3 methods agree in sign, and span 1.3, or 20% of ωB97M-V's value. They share the structures and the model of the water, whose errors aren't in that spread."}, {"model": "with no outer waters", "equation": "[Ni(H₂O)₆]²⁺ + C₃H₂O₄²⁻ ⇌ [Ni(C₃H₂O₄)(H₂O)₄] + 2 H₂O", "known_error": "Against 553 binding constants that were measured, or follow from measured constants, ωB97M-V's values with no outer waters were 9.3 powers of ten off on average (185% of their mean size), with a mean error of +9.3. The other methods' average misses were: PBE0-D3(BJ) 10.0, r²SCAN-D4 10.1, LC-ωPBE-D3(BJ) 10.4, CCSD(T) 9.1 (on 188). Between like-charged cases that differ only in the ion or the ligand, the 2741 changes were off by 121% of their measured mean size, and 93% of the 1754 of a power of ten or more had the right sign. Within one oxidation state, the 2708 changes were off by 120% of their measured mean size, and 93% of the 1736 of a power of ten or more had the right sign. The check of ωB97M-V, whose marks were 2 powers of ten, 50% and 85%, was missed. For the 172 with a ligand that we class, like this one, as binding by two donors, the mean error was +9.8, with a standard deviation of 4.6. For the 77 with this case's charges, the mean error was +10.2, with a standard deviation of 3.4. For the 43 with this ion, the mean error was +9.3, with a standard deviation of 5.4. For the 6 with this ligand, the mean error was +11.8, with a standard deviation of 3.9.", "log₁₀ K of binding": {"ωB97M-V": 14.6, "PBE0-D3(BJ)": 14.9, "r²SCAN-D4": 15.5, "LC-ωPBE-D3(BJ)": 15.3}, "agreement": "The 4 methods agree in sign, and span 0.9, or 6% of ωB97M-V's value. They share the structures and the model of the water, whose errors aren't in that spread.", "in_another_continuum": {"ωB97M-V in C-PCM": 21.4}}], "free_energy's_parts_kJ_per_mol": {"ωB97M-V energy in a vacuum": -1565.0, "ωB97M-V SMD solvation": 1493.3, "B3LYP-D4 nuclear motion, with spin and symmetry": -12.0, "total with no outer waters": -83.6, "ωB97M-V change to the model with outer waters": 47.0, "total with 12 outer waters": -36.6}, "species": [{"species": "[Ni(H₂O)₆]²⁺", "spin": "triplet", "spins_tried": ["triplet"], "ωB97M-V_⟨S²⟩": 2.003, "coordination_number": 6, "shape": "octahedral", "bonds_to_the_centre": [{"donor": "H₂O", "B3LYP-D4_lengths_Å": [2.083, 2.084, 2.085, 2.086, 2.086, 2.088], "ωB97M-V_bond_orders": [0.17, 0.17, 0.17, 0.17, 0.17, 0.16]}], "ωB97M-V_charges_e": {"Ni": 1.42, "H₂O, on average": 0.1}, "ωB97M-V_spin_on_the_centre": 1.78, "most_positive_proton": {"on": "O", "ωB97M-V_charge_e": 0.436, "B3LYP-D4_bond_length_Å": 0.972}, "ωB97M-V_levels_eV": {"highest filled": -11.33, "lowest empty": 0.349}, "ωB97M-V_dipole_D": 3.65, "ωB97M-V_SMD_solvation_energy_kJ_per_mol": -916.6, "B3LYP-D4_zero_point_energy_kJ_per_mol": 390.5, "B3LYP-D4_symmetric_stretch_of_the_bonds_to_the_centre_cm⁻¹": 361, "symmetry_number": 24, "searched": {"relaxations by the learned potential": 264, "constitutions ranked by DFT": 7, "forms that DFT began to relax": 5}, "its_clusters_with_outer_waters": [{"hydrogen_bonds_given_to_the_outer_waters": 12, "hydrogen_bonds_taken_from_them": 6, "ωB97M-V_charge_on_them_e": 0.51, "B3LYP-D4_bonds_to_the_centre_Å": {"H₂O": [2.1, 2.103, 2.104, 2.112, 2.113, 2.114]}, "ωB97M-V_chemical_potential_less_that_with_no_outer_waters_kJ_per_mol": -19.2}, {"hydrogen_bonds_given_to_the_outer_waters": 12, "hydrogen_bonds_taken_from_them": 5, "ωB97M-V_charge_on_them_e": 0.55, "B3LYP-D4_bonds_to_the_centre_Å": {"H₂O": [2.098, 2.099, 2.101, 2.102, 2.119, 2.124]}, "ωB97M-V_chemical_potential_less_that_with_no_outer_waters_kJ_per_mol": -19.9}, {"hydrogen_bonds_given_to_the_outer_waters": 12, "hydrogen_bonds_taken_from_them": 5, "ωB97M-V_charge_on_them_e": 0.56, "B3LYP-D4_bonds_to_the_centre_Å": {"H₂O": [2.079, 2.094, 2.108, 2.108, 2.121, 2.14]}, "ωB97M-V_chemical_potential_less_that_with_no_outer_waters_kJ_per_mol": -19.3}]}, {"species": "C₃H₂O₄²⁻", "spin": "singlet", "ωB97M-V_most_negative_donor's_charge_e": -0.79, "ωB97M-V_levels_eV": {"highest filled": -9.178, "lowest empty": 1.145}, "ωB97M-V_dipole_D": 4.65, "ωB97M-V_SMD_solvation_energy_kJ_per_mol": -908.0, "B3LYP-D4_zero_point_energy_kJ_per_mol": 134.9, "symmetry_number": 1, "searched": {"relaxations by the learned potential": 176, "constitutions ranked by DFT": 1, "forms that DFT began to relax": 2}, "its_clusters_with_outer_waters": [{"hydrogen_bonds_given_to_the_outer_waters": 0, "hydrogen_bonds_taken_from_them": 9, "ωB97M-V_charge_on_them_e": -0.65, "ωB97M-V_chemical_potential_less_that_with_no_outer_waters_kJ_per_mol": -29.5}, {"hydrogen_bonds_given_to_the_outer_waters": 0, "hydrogen_bonds_taken_from_them": 9, "ωB97M-V_charge_on_them_e": -0.65, "ωB97M-V_chemical_potential_less_that_with_no_outer_waters_kJ_per_mol": -34.2}, {"hydrogen_bonds_given_to_the_outer_waters": 0, "hydrogen_bonds_taken_from_them": 9, "ωB97M-V_charge_on_them_e": -0.63, "ωB97M-V_chemical_potential_less_that_with_no_outer_waters_kJ_per_mol": -34.3}]}, {"species": "[Ni(C₃H₂O₄)(H₂O)₄]", "spin": "triplet", "spins_tried": ["triplet"], "ωB97M-V_⟨S²⟩": 2.003, "coordination_number": 6, "shape": "octahedral", "opposite_each_other": ["H₂O and H₂O", "H₂O and carboxyl O of C₃H₂O₄", "H₂O and carboxyl O of C₃H₂O₄"], "bonds_to_the_centre": [{"donor": "carboxyl O of C₃H₂O₄", "B3LYP-D4_lengths_Å": [2.011, 2.013], "ωB97M-V_bond_orders": [0.21, 0.21]}, {"donor": "H₂O", "B3LYP-D4_lengths_Å": [2.113, 2.117, 2.122, 2.128], "ωB97M-V_bond_orders": [0.14, 0.15, 0.14, 0.15]}], "ωB97M-V_charges_e": {"Ni": 1.39, "C₃H₂O₄": -1.73, "H₂O, on average": 0.08}, "ωB97M-V_spin_on_the_centre": 1.77, "most_positive_proton": {"on": "O", "ωB97M-V_charge_e": 0.432, "B3LYP-D4_bond_length_Å": 0.971}, "ωB97M-V_levels_eV": {"highest filled": -9.635, "lowest empty": 0.567}, "ωB97M-V_dipole_D": 20.13, "ωB97M-V_SMD_solvation_energy_kJ_per_mol": -269.6, "B3LYP-D4_zero_point_energy_kJ_per_mol": 401.1, "symmetry_number": 2, "searched": {"relaxations by the learned potential": 660, "constitutions ranked by DFT": 85, "forms that DFT began to relax": 9}, "other_forms": [{"form": "[Ni(C₃H₂O₄)(H₂O)₅]", "spin": "triplet", "shape": "octahedral", "donors": {"carboxyl O of C₃H₂O₄": 1, "H₂O": 5}, "free_energy_above_it_with_no_outer_waters_kJ_per_mol": {"ωB97M-V": 23.3, "PBE0-D3(BJ)": 22.7, "r²SCAN-D4": 20.0, "LC-ωPBE-D3(BJ)": 28.5}}], "B3LYP-D4_harmonic_wavenumbers_cm⁻¹": "46i 38 44 60 86 96 111 127 132 134 137 145 154 178 189 215 238 261 315 319 329 332 422 448 453 455 466 473 552 565 572 573 589 655 722 824 949 970 973 1165 1290 1358 1413 1439 1582 1584 1584 1585 1592 1609 3058 3157 3748 3749 3750 3753 3822 3823 3824 3826", "B3LYP-D4_atoms_Å": "Ni 0.000 0.000 0.000; O -1.314 0.741 -1.330; C -1.598 0.207 -2.460; O -2.527 0.614 -3.185; C -0.733 -0.953 -2.959; C -0.511 -2.112 -1.984; O -0.110 -1.845 -0.798; O -0.694 -3.277 -2.390; H 0.264 -0.532 -3.178; H -1.148 -1.340 -3.895; O 0.139 1.878 0.978; O -1.599 -0.450 1.330; O 1.360 -0.731 1.441; O 1.679 0.552 -1.166; H -0.046 2.622 0.381; H -0.510 1.965 1.695; H -1.666 -1.402 1.504; H -2.448 -0.212 0.921; H 1.384 -1.702 1.461; H 1.157 -0.464 2.352; H 2.334 1.061 -0.661; H 1.433 1.124 -1.911", "its_clusters_with_outer_waters": [{"hydrogen_bonds_given_to_the_outer_waters": 8, "hydrogen_bonds_taken_from_them": 7, "ωB97M-V_charge_on_them_e": 0.05, "B3LYP-D4_bonds_to_the_centre_Å": {"carboxyl O of C₃H₂O₄": [2.051, 2.054], "H₂O": [2.094, 2.102, 2.119, 2.121]}, "ωB97M-V_chemical_potential_less_that_with_no_outer_waters_kJ_per_mol": -23.2}], "the_first_cluster's_B3LYP-D4_atoms_Å": "Ni 0.000 0.000 0.000; O -1.635 0.288 -1.210; C -1.663 0.164 -2.476; O -2.596 0.635 -3.172; C -0.515 -0.544 -3.185; C 0.121 -1.701 -2.423; O 0.661 -1.451 -1.290; O 0.117 -2.838 -2.940; H 0.264 0.222 -3.337; H -0.854 -0.882 -4.169; O -0.719 1.486 1.329; O -1.107 -1.469 1.002; O 1.692 -0.315 1.207; O 0.950 1.602 -1.015; H -1.051 2.220 0.753; H -1.491 1.143 1.846; H -0.708 -2.349 1.212; H -1.625 -1.161 1.768; H 2.086 -1.199 1.017; H 1.505 -0.289 2.183; H 1.682 1.940 -0.444; H 0.287 2.325 -1.039; O 2.395 -2.819 0.283; H 1.739 -3.280 0.848; H 1.825 -2.456 -0.441; O 0.028 -3.920 1.268; H -0.263 -4.571 1.924; H -0.018 -4.373 0.382; O -1.206 3.357 -0.560; H -1.123 4.303 -0.371; H -2.059 3.248 -1.059; O 3.006 -5.211 -1.028; H 2.950 -4.362 -0.530; H 3.364 -5.850 -0.394; O -2.801 0.226 2.483; H -3.403 0.388 1.710; H -3.281 0.503 3.276; O 0.189 -5.000 -1.219; H 1.143 -5.233 -1.182; H 0.165 -4.222 -1.828; O -4.008 0.591 0.098; H -4.318 1.474 -0.158; H -3.163 0.489 -0.408; O -3.536 2.868 -1.887; H -3.286 2.056 -2.396; H -3.785 3.524 -2.556; O 2.934 2.136 0.836; H 2.442 2.561 1.569; H 2.752 1.183 0.994; O 1.279 0.024 3.854; H 0.397 -0.250 4.149; H 1.222 1.003 3.755; O 1.129 2.640 2.980; H 0.786 3.412 3.453; H 0.392 2.326 2.399; O -2.696 0.497 -5.912; H -2.653 0.535 -4.926; H -3.524 0.947 -6.138"}], "run_times": ["a search by a learned potential (OrbMol-v2, with a cheap continuum), with single points by B3LYP-D4 in C-PCM water in PySCF, 3 runs (3 to 19 atoms): 18 to 114 s each on 8 vCPUs (AMD EPYC, Intel Xeon).", "relaxation of the likeliest forms by B3LYP-D4 in C-PCM water, in PySCF (19 atoms): 481 s on 8 vCPUs (AMD EPYC).", "a search by a learned potential (OrbMol-v2, with a cheap continuum), with single points and forces by B3LYP-D4 in C-PCM water in PySCF (19 atoms): 189 s on 8 vCPUs (AMD EPYC).", "relaxation of the likeliest forms by B3LYP-D4 in C-PCM water, in PySCF, 2 runs (3 to 9 atoms): 17 to 71 s each on 4 vCPUs (AMD EPYC).", "vibrations by B3LYP-D4 in C-PCM water, in PySCF, 2 runs (3 to 9 atoms): 5 to 139 s each on 4 vCPUs (AMD EPYC).", "def2-TZVPD single points in PySCF, in four functionals in SMD water, and in ωB97M-V also in C-PCM and a vacuum, 9 runs (3 to 22 atoms): 11 to 1,711 s each on 4 vCPUs (AMD EPYC).", "vibrations by B3LYP-D4 in C-PCM water, in PySCF, 3 runs (19 to 25 atoms): 258 to 1,304 s each on 16 vCPUs (AMD EPYC, Intel Xeon).", "a search of outer waters by a learned potential (OrbMol-v2, with a cheap continuum), 7 runs (45 to 58 atoms): 633 to 1,250 s each on 32 vCPUs (AMD EPYC, Intel Xeon).", "relaxation with outer waters by B3LYP-D4 in C-PCM water, in PySCF, 6 runs (45 to 55 atoms): 764 to 1,260 s each on 16 vCPUs (AMD EPYC, Intel Xeon).", "vibrations with outer waters by B3LYP-D4 in C-PCM water, in PySCF, 16 runs (45 to 58 atoms): 1,426 to 3,599 s each on 32 vCPUs (AMD EPYC, Intel Xeon).", "def2-TZVPD single points in PySCF, in three functionals in SMD water, 6 runs (45 to 55 atoms): 601 to 1,486 s each on 16 vCPUs (AMD EPYC, Intel Xeon).", "a search by a learned potential (OrbMol-v2, with a cheap continuum), with single points by B3LYP-D4 in C-PCM water in PySCF (25 atoms): 715 s on 16 vCPUs (AMD EPYC).", "relaxation of the likeliest forms by B3LYP-D4 in C-PCM water, in PySCF (25 atoms): 1,491 s on 16 vCPUs (AMD EPYC).", "a search by a learned potential (OrbMol-v2, with a cheap continuum), with single points and forces by B3LYP-D4 in C-PCM water in PySCF, 2 runs (25 atoms): 891 to 1,159 s each on 16 vCPUs (AMD EPYC).", "def2-TZVPD single points in PySCF, in four functionals in SMD water, and in ωB97M-V also in C-PCM and a vacuum, 2 runs (25 atoms): 1,316 to 1,681 s each on 8 vCPUs (AMD EPYC, Intel Xeon).", "relaxation with outer waters by B3LYP-D4 in C-PCM water, in PySCF (58 atoms): 1,083 s on 32 vCPUs (AMD EPYC).", "def2-TZVPD single points in PySCF, in three functionals in SMD water (58 atoms): 1,373 s on 32 vCPUs (AMD EPYC)."]}